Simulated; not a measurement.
{"material": "amorphous As₃₆Ga₁₉Se₄₅", "family": "infrared chalcogenide glasses", "design": {"base": "Se", "second": "As", "second_percent": 36, "third": "Ga", "third_percent": 19, "fourth": null, "fourth_percent": 0}, "nominal_atomic_percent": {"As": 36.0, "Ga": 19.0, "Se": 45.0}, "method": "One cell of this glass, which learned potentials quenched from the melt and DFT then relaxed. One cell's values scatter about the glass's. The melts were cooled under a load, which was chosen to bring six trial glasses near their measured densities. So fast a quench leaves more disorder than a real glass has, and the composition may really crystallise or unmix. VASP then calculated the cells in r²SCAN+rVV10 at one k-point, without spin. A learned potential proposes how the ions follow a strain or a field, and directions in which it slides are pinned. That can leave one cell's modulus a fifth too high. The moduli are Voigt's averages, an upper bound. Neighbours are counted within 0.4 Å of the sum of their covalent radii but not across four-membered rings, and their means are over the atoms. The mean bond length averages each kind of bond's median. The formation energy is from the elements' crystals and molecules, with no correction. The electrons' responses are plain r²SCAN's. The spectrum is of independent electrons on a finer mesh, with the empty bands raised by HSE06's shift. Tauc's line is fitted where α is 100,000 to 400,000 per cm. The index is at 1550 nm, from that spectrum alone. The index leaves out the defects' absorption, below the Tauc gap or under 0.25 eV in r²SCAN. A nearly gapless cell's index can be a fifth from the others'.", "check_against_measurements": {"summary": "Against measurements on chalcogenide films and glasses, this method's mean error, and its root-mean-square error in a change, were: density 3% low and 4% (32 cases, and 1 with no value); Young's modulus 14% low and 20% (32 cases); index 7% high and 11% (18 cases); dielectric constant κ 4% high and 24% (8 cases, and 2 with no value); Tauc gap 22% low and 29% (27 cases). Over amorphous materials of all sorts, they were 1% high and 2% for 50 bond lengths, and 1% high and 13% for 53 coordination numbers. Between like materials the Tauc gap did no better than predicting no change. There were too few cases to judge dielectric constant κ. No formation energy or thermal conductivity was compared.", "properties": {"density": {"bar": "met", "least_change_taken_as_resolved": "10%"}, "Young's modulus": {"bar": "missed, with an error in a change of 20%, against a bar of 13% and 44% for predicting no change", "least_change_taken_as_resolved": "22%"}, "refractive index": {"bar": "missed, with an error in a change of 11%, against a bar of 3.5% and 22% for predicting no change", "least_change_taken_as_resolved": "13%"}, "mean bond length": {"bar": "missed, with an error in a change of 2.7% among films, against a bar of 2% and 22% for predicting no change", "least_change_taken_as_resolved": "4%"}, "mean coordination number": {"bar": "missed, with an error in a change of 13% (15% among films), against a bar of 10% and 69% for predicting no change", "least_change_taken_as_resolved": "17%"}}, "failed": {"Tauc gap, between like materials": "an error in a change of 29%, against a bar of 9% and 24% for predicting no change"}}, "atoms_in_the_cell": {"As": 35, "Ga": 19, "Se": 44}, "density_g_per_cm3": 4.68, "youngs_modulus_gpa": 26.623, "mean_coordination": 2.918, "mean_bond_length_angstrom": 2.453, "formation_energy_ev_per_atom": -0.253, "refractive_index": 3.009, "tauc_gap_ev": 1.393, "bulk_modulus_gpa": 19.491, "shear_modulus_gpa": 10.462, "hse06_gap_between_levels_at_gamma_ev": 0.532, "failures": ["It gave no response to a field. Its Born charges missed their sum rule by over 0.1 e an atom, as a stalled run's can, and it is left out."], "structure_from_the_learned_potential": {"cubic_cell_side_angstrom": 13.762, "positions_angstrom": {"As": [[1.007, 0.046, 13.51], [9.17, 13.57, 1.307], [10.413, 10.936, 0.198], [10.072, 5.764, 10.175], [5.072, 9.402, 0.094], [1.482, 2.103, 7.378], [9.896, 5.301, 7.712], [7.991, 6.756, 3.588], [10.768, 3.778, 4.619], [4.857, 6.926, 13.511], [5.622, 8.577, 5.451], [10.407, 1.551, 0.093], [2.316, 0.672, 1.755], [12.206, 1.417, 1.772], [3.873, 6.845, 4.88], [6.907, 7.582, 10.113], [4.388, 6.108, 2.607], [4.502, 9.894, 11.425], [2.064, 8.496, 4.54], [2.469, 6.247, 13.705], [9.113, 9.037, 1.303], [2.548, 4.036, 12.394], [7.276, 13.043, 13.445], [6.82, 10.073, 10.493], [5.925, 11.16, 8.415], [10.693, 3.416, 10.76], [7.152, 6.636, 5.926], [7.486, 9.429, 13.208], [6.382, 4.888, 3.296], [4.252, 12.856, 1.461], [7.625, 4.258, 8.305], [11.01, 1.382, 3.964], [2.286, 1.204, 5.245], [4.636, 7.45, 11.122], [6.321, 8.512, 3.057]], "Ga": [[11.879, 0.769, 8.868], [0.313, 10.88, 1.87], [0.072, 7.559, 5.763], [3.806, 3.973, 9.51], [0.755, 13.234, 10.273], [13.212, 7.202, 2.332], [9.746, 11.552, 7.438], [4.873, 3.183, 6.722], [13.218, 4.232, 4.873], [8.21, 0.329, 9.779], [5.529, 2.114, 1.013], [2.558, 10.989, 4.821], [2.389, 7.006, 10.1], [11.97, 11.158, 10.575], [1.546, 10.189, 8.087], [12.455, 10.372, 5.078], [12.611, 3.801, 1.455], [12.946, 6.336, 12.426], [9.105, 3.058, 1.503]], "Se": [[8.321, 2.83, 10.259], [11.982, 9.87, 12.561], [12.199, 6.804, 10.206], [5.997, 13.418, 9.232], [0.272, 13.754, 7.902], [6.962, 4.147, 0.995], [1.288, 7.76, 12.192], [10.531, 4.813, 2.452], [7.985, 10.354, 2.938], [1.674, 11.505, 0.054], [0.742, 10.816, 10.288], [9.744, 0.221, 7.88], [4.293, 11.199, 3.236], [0.44, 11.877, 4.109], [8.046, 7.316, 12.234], [7.216, 2.662, 6.601], [8.988, 7.514, 7.216], [10.621, 11.766, 5.252], [8.935, 12.847, 11.695], [11.774, 11.304, 2.105], [8.652, 1.327, 3.226], [1.577, 4.744, 10.093], [2.943, 11.767, 7.003], [6.133, 1.21, 12.656], [5.721, 0.509, 2.75], [3.659, 1.747, 8.493], [4.605, 5.324, 7.771], [0.044, 1.885, 4.716], [7.528, 10.949, 6.702], [11.966, 8.017, 4.243], [0.279, 5.444, 6.72], [12.039, 3.116, 8.825], [0.483, 5.044, 2.793], [13.176, 9.39, 7.196], [2.862, 8.21, 8.125], [10.3, 10.18, 9.249], [13.243, 4.004, 12.899], [3.535, 3.163, 4.758], [11.742, 7.225, 0.507], [3.235, 2.855, 1.232], [12.204, 13.57, 11.076], [1.453, 8.631, 2.186], [4.886, 4.094, 11.622], [2.413, 0.506, 11.594]]}}, "structure_relaxed_by_dft": {"cubic_cell_side_angstrom": 13.81, "positions_angstrom": {"As": [[1.025, 0.045, 13.598], [9.197, 13.585, 1.228], [10.47, 11.069, 0.22], [10.11, 5.775, 10.196], [4.939, 9.322, 0.091], [1.551, 2.086, 7.379], [9.992, 5.34, 7.718], [8.041, 7.07, 3.275], [10.809, 3.729, 4.659], [4.851, 6.847, 13.457], [5.593, 8.575, 5.491], [10.434, 1.547, 0.057], [2.355, 0.788, 1.772], [12.244, 1.408, 1.74], [3.872, 6.775, 4.956], [6.937, 7.543, 10.158], [4.52, 6.285, 2.627], [4.515, 9.875, 11.447], [2.087, 8.474, 4.546], [2.462, 6.189, 13.761], [8.971, 9.179, 1.353], [2.527, 3.999, 12.423], [7.255, 13.095, 13.484], [6.901, 10.039, 10.57], [5.947, 11.186, 8.53], [10.778, 3.4, 10.744], [7.284, 6.773, 5.695], [7.374, 9.429, 13.321], [6.536, 5.032, 3.209], [4.233, 12.927, 1.529], [7.742, 4.269, 8.296], [11.103, 1.341, 3.977], [2.356, 1.181, 5.245], [4.613, 7.405, 11.1], [6.106, 8.648, 3.023]], "Ga": [[11.971, 0.76, 8.854], [0.292, 10.875, 1.945], [0.098, 7.545, 5.823], [3.831, 4.066, 9.51], [0.768, 13.287, 10.317], [13.227, 7.199, 2.342], [9.764, 11.531, 7.497], [4.948, 3.21, 6.753], [13.27, 4.216, 4.904], [8.323, 0.293, 9.817], [5.598, 2.169, 0.877], [2.538, 10.948, 4.872], [2.287, 7.012, 10.167], [12.042, 11.21, 10.606], [1.509, 10.211, 8.157], [12.457, 10.34, 5.162], [12.624, 3.813, 1.435], [12.921, 6.428, 12.507], [9.122, 3.01, 1.525]], "Se": [[8.404, 2.795, 10.27], [12.158, 10.104, 12.705], [12.223, 6.872, 10.266], [6.072, 13.424, 9.329], [0.325, 13.768, 7.925], [7.041, 4.196, 0.927], [1.273, 7.77, 12.302], [10.546, 4.792, 2.499], [7.678, 10.644, 2.703], [1.756, 11.575, 0.224], [0.752, 10.854, 10.371], [9.816, 0.158, 7.898], [4.399, 11.602, 3.562], [0.394, 11.829, 4.205], [8.041, 7.345, 12.304], [7.302, 2.706, 6.561], [8.929, 7.545, 7.247], [10.533, 11.615, 5.261], [8.842, 12.657, 11.705], [11.794, 11.37, 2.15], [8.751, 1.263, 3.263], [1.566, 4.724, 10.103], [2.956, 11.729, 7.053], [6.225, 1.247, 12.581], [5.824, 0.594, 2.628], [3.738, 1.813, 8.53], [4.763, 5.381, 7.789], [0.062, 1.855, 4.806], [7.533, 10.956, 6.799], [12.029, 7.979, 4.298], [0.324, 5.417, 6.748], [12.054, 3.119, 8.749], [0.46, 5.027, 2.797], [13.196, 9.372, 7.267], [2.757, 8.196, 8.195], [10.316, 10.214, 9.366], [13.235, 4.085, 12.93], [3.6, 3.156, 4.781], [11.717, 7.313, 0.552], [3.318, 2.939, 1.178], [12.248, 13.644, 11.089], [1.454, 8.617, 2.19], [4.884, 4.13, 11.65], [2.442, 0.466, 11.681]]}}, "run_times": ["melt and quench on a learned NEP in LAMMPS, and an anneal on PET-MAD-S 1.6, 6 runs (98 to 102 atoms): 1,170 to 1,268 s each on 4 vCPUs (AMD EPYC).", "r²SCAN+rVV10 relaxation in VASP, 6 runs (98 to 102 atoms): 282 to 856 s each on 16 vCPUs (AMD EPYC, Intel Xeon).", "r²SCAN response to a field in VASP, 3 runs (98 to 102 atoms): 934 to 2,767 s each on 16 vCPUs (AMD EPYC, Intel Xeon).", "r²SCAN+rVV10 force constants in VASP, 2 runs (98 to 102 atoms): 391 to 683 s each on 16 vCPUs (AMD EPYC, Intel Xeon).", "r²SCAN+rVV10 elastic constants in VASP, 6 runs (98 to 102 atoms): 539 to 899 s each on 16 vCPUs (Intel Xeon).", "HSE06 levels in VASP, 4 runs (98 to 102 atoms): 136 to 1,014 s each on 16 vCPUs (AMD EPYC, Intel Xeon).", "r²SCAN optical spectrum in VASP, 4 runs (98 to 102 atoms): 361 to 623 s each on 16 vCPUs (AMD EPYC, Intel Xeon).", "r²SCAN response to a field in VASP, with no result: 90 s on 16 vCPUs (Intel Xeon)."]}